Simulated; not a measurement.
{"formula": "C8H24MnN2Se10Sn4", "space_group": "I-4", "property": "magnetic ordering temperature, exchange couplings and magnons", "method": {"name": "r²SCAN+rVV10 fit to collinear orders' energies, with a classical Monte Carlo", "program": "The DFT code and UppASD 6.0.2", "known_error": "On insulators in our tests, it came within a quarter of the measured ordering temperature for 8 of 17, and was mostly too high."}, "notes": ["The couplings are from the energies of collinear orders, with the relaxed crystal held. 6 runs were made, in cells of up to 98 atoms. The k-meshes have 8 to 12 points.", "The Curie–Weiss temperature is much rougher than an ordering temperature, and can have the wrong sign where couplings compete.", "A coupling's neighbours are the number of such pairs that an atom of its first site has, on average.", "With the same couplings, quantum spins S would have mean-field and Curie–Weiss temperatures (S + 1)/S times as large as these classical ones.", "For Cr, Mn, Fe and Ni, r²SCAN's couplings are about 1.2 to 2.2 times too strong (judging by Alaei et al., arXiv:2504.15764). Classical spins order too low, which partly hides that in the temperature.", "The values leave out spin–orbit coupling.", "The remaining notes are on the crystal's structure and ground state.", "Without a U, the gap in r²SCAN+rVV10 of a compound with moments on an open d shell can be several times too narrow.", "r²SCAN+rVV10 can choose the wrong magnetic order, or give one to a crystal that really has none."], "caution": "Some of these results are doubtful; see the notes after them.", "values": {"neel_temperature_K": 0.72, "mean_field_temperature_K": 2.1, "curie_weiss_temperature_K": -6.0, "model_keeps_the_order": true, "magnon_bandwidth_meV": 0.42, "mean_spins_with_what_they_induce_μB": {"Mn": 5.0}, "chief_couplings": [{"pair": "Mn–Mn", "distance_Å": 9.84, "neighbours": 4, "spins": "opposed", "J_meV": -0.13}, {"pair": "Mn–Mn", "distance_Å": 10.35, "neighbours": 8, "spins": "half opposed", "J_meV": -0.13}]}, "structure": {"cell": {"a": 9.835, "c": 15.335}, "sites": [["N", "2a", 0, 0, 0], ["N", "2c", 0, 0.5, 0.25], ["H", "8g", 0.0284, 0.149, 0.0961], ["H", "8g", 0.0512, 0.3611, 0.1517], ["H", "8g", 0.0585, 0.7046, 0.2355], ["H", "8g", 0.0699, 0.1353, 0.9028], ["H", "8g", 0.0908, 0.3752, 0.3453], ["H", "8g", 0.095, 0.8087, 0.0143], ["Mn", "2b", 0, 0, 0.5], ["Sn", "8g", 0.0829, 0.3117, 0.6567], ["C", "8g", 0.0361, 0.6182, 0.1934], ["C", "8g", 0.0549, 0.8887, 0.0562], ["Se", "4f", 0, 0.5, 0.5547], ["Se", "8g", 0.1101, 0.7832, 0.7485], ["Se", "8g", 0.1293, 0.8069, 0.4292]], "relaxed_in": "r²SCAN+rVV10", "starting_structure": "a measured one from the Crystallography Open Database"}, "ground_state": {"method": "r²SCAN+rVV10", "program": "dft", "energy_above_hull_meV_per_atom": 66, "magnetic_order": "antiferromagnetic"}, "notes_on_the_results": {"notes": ["They are fitted to E = −Σ J e·e over pairs of unit vectors, so a positive J favours parallel spins. There are 2 couplings, out to 10.4 Å, which take in those of longer bonds. The fit misses the energies by 0.03 meV per spin, where those energies span 1.1 meV per spin. So large a misfit could hide weak couplings that matter, so the results are rough.", "All of one atom's couplings add up to: Mn +0.53 meV. In such a sum each counts as positive where it favours this order. In the model, parallel spins lie 1.0 meV per spin above this order, with the structure held.", "In the model this order is stable against every small turn, so no spiral, canting or other order lies lower.", "In one direction its order has next to no stiffness, since its layers or chains are hardly coupled or since couplings cancel, and a lone layer or chain of such spins never quite orders. So the Monte Carlo's figure is only an estimate: the temperature at which the order spreads across the finite sample that was simulated, or across one of its layers. Whether and where the real crystal orders would depend on its anisotropy and on quantum fluctuations, which are left out. Couplings that oppose this order cancel 49% of those that favour it. The Monte Carlo's figure is sensitive to errors in that share.", "The magnons are from linear spin-wave theory without anisotropy, and long waves travel at 0.44 km/s in the fastest direction. The long waves' speed in the slowest direction couldn't be settled. But the long waves depend too much on distant couplings for that to be given as a value.", "The remaining notes are on the crystal's structure and ground state.", "The spins lie 9.8 Å or more apart and hardly couple, so they would be paramagnetic at all but the lowest temperatures."]}, "run_times": {"this_property": ["r²SCAN+rVV10 single point, 6 runs (98 atoms, spin-polarised): from 26 s (8 k-points) to 73 s (12 k-points) on 16 vCPUs (AMD EPYC), summing to 4.1 min.", "UppASD, classical Heisenberg Monte Carlo temperature scan with the model's ground state and spin waves (2 spins and 12 couplings per cell, supercells of some thousands of spins): 21 s on 16 vCPUs (AMD EPYC).", "Together these used 71 vCPU-minutes."]}}